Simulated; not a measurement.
{"material": "amorphous In₉₁Zn₉ oxide", "nominal_atomic_percent": {"In": 37.07, "O": 59.27, "Zn": 3.67}, "how_its_cells_were_made": "The learned potential PET-MAD-S 1.6 cooled 6 melts of about 102 atoms (starting temperature 3000 to 3500 K) at 66 to 700 K/ps, with its pressure corrected to DFT's, to 45% of their starting temperature, and then to 300 K in a few ps. VASP, in r²SCAN+rVV10 without spin, then relaxed each glass's atoms and volume at 0 K. Springs kept the hot anions from pairing. So fast a quench leaves more disorder than a real glass has, and the composition may really crystallise or unmix.", "cell": "Number 2 of 6. One cell's values scatter about the glass's.", "atoms_in_the_cell": {"In": 38, "O": 61, "Zn": 4}, "structure": {"method": "A learned potential's quench, last relaxed in r²SCAN+rVV10 by our DFT code.", "cubic_cell_side_angstrom": 11.038, "positions_angstrom": {"In": [[10.03, 0.63, 7.39], [1.44, 8.9, 7.37], [6.96, 8.33, 3.78], [6.06, 5.96, 5.99], [2.8, 1.78, 1.55], [4.88, 9.92, 1.16], [6.43, 2.66, 6.71], [2.41, 10.65, 10.05], [2.9, 0.66, 6.86], [5.85, 1.98, 0.93], [0.63, 1.85, 4.51], [5.99, 3.71, 3.61], [8.65, 2.42, 9.77], [2.47, 9.63, 3.81], [9.09, 5.73, 4.72], [2.98, 3.88, 5.48], [10.54, 9.21, 4.88], [6.16, 5.11, 9.0], [10.94, 3.7, 7.36], [3.79, 4.95, 0.54], [4.42, 7.98, 9.47], [8.38, 8.89, 7.08], [8.02, 0.26, 4.19], [10.97, 0.22, 1.81], [6.97, 5.1, 0.95], [7.23, 8.03, 0.1], [10.16, 9.2, 10.08], [6.63, 0.05, 8.75], [9.98, 7.87, 2.04], [4.89, 0.67, 4.04], [3.92, 6.54, 3.32], [9.36, 2.86, 2.03], [9.98, 5.6, 10.7], [4.87, 8.86, 6.4], [1.11, 6.32, 5.36], [2.35, 5.31, 8.65], [0.7, 4.68, 2.4], [3.98, 2.47, 9.4]], "O": [[6.32, 10.18, 4.51], [0.33, 6.55, 1.05], [7.94, 1.66, 7.84], [5.28, 7.02, 7.71], [4.2, 0.92, 0.02], [5.08, 3.97, 5.52], [6.46, 0.24, 1.98], [6.06, 8.3, 1.89], [3.77, 10.38, 5.39], [1.53, 8.46, 5.25], [1.3, 0.82, 0.31], [3.56, 10.94, 2.55], [7.12, 4.58, 7.28], [9.46, 1.28, 0.56], [9.76, 4.56, 3.11], [5.28, 5.31, 2.19], [4.27, 4.35, 8.51], [10.37, 2.22, 6.04], [7.15, 5.3, 4.26], [3.06, 6.46, 10.28], [3.32, 9.06, 11.03], [8.97, 10.3, 8.71], [10.58, 7.13, 4.0], [5.93, 9.45, 10.2], [2.44, 1.21, 8.77], [0.99, 9.28, 9.37], [8.11, 4.42, 10.2], [2.8, 1.81, 5.09], [10.37, 8.34, 6.89], [6.51, 9.63, 7.35], [10.55, 2.21, 8.92], [6.61, 1.87, 4.71], [2.88, 8.1, 2.51], [4.56, 2.41, 2.66], [2.66, 5.17, 2.23], [8.47, 6.56, 1.14], [5.42, 3.74, 10.84], [5.96, 6.49, 10.52], [1.53, 6.8, 7.45], [0.99, 2.3, 2.51], [1.97, 3.72, 7.3], [3.16, 5.94, 5.16], [3.49, 9.35, 8.01], [7.83, 7.42, 5.62], [10.29, 5.45, 6.38], [7.06, 1.21, 10.42], [0.67, 10.71, 3.76], [0.91, 10.89, 6.75], [2.58, 3.3, 10.9], [5.07, 1.4, 7.8], [8.9, 9.2, 3.37], [9.6, 1.22, 3.29], [0.25, 9.28, 1.11], [0.18, 5.04, 9.06], [7.3, 3.24, 1.93], [8.72, 9.35, 0.54], [5.21, 7.55, 4.75], [1.09, 4.22, 4.54], [10.67, 3.8, 0.61], [9.37, 7.31, 9.49], [9.11, 10.52, 5.81]], "Zn": [[1.86, 7.86, 0.81], [10.51, 6.66, 7.96], [0.72, 2.57, 10.48], [7.98, 0.03, 0.79]]}}, "density": {"method": "The volume that VASP's r²SCAN+rVV10 gave after the learned potential's quench.", "known_error": "It was 4% from the measured density (root mean square) in 45 oxide glasses and dense films.", "g_per_cm3": 6.91}, "thermal_conductivity": {"method": "Calculated by the harmonic theory of Allen and Feldman, in r²SCAN+rVV10 without spin, by our plane-wave PAW DFT code. That relaxed the cell's atoms again at its volume, to 0.003 eV/Å, and found its force constants by perturbation theory, at 500 eV and Γ. They were interpolated to 4×4×4 wavevectors, with the long-ranged forces of the Born charges. A mode's diffusivity sums its couplings to the others by the heat flux, and we gave that sum's delta function a Gaussian's standard deviation of 0.96 meV, which is four spacings of the lower half of the modes. The modes have Bose–Einstein statistics, and the structure is frozen at every temperature. Anharmonicity, the long free paths of sound waves, any electrons' heat and a film's interfaces are left out.", "known_error": "It usually reads low, and it failed its check on films. For about 55 bulk oxide glasses at room temperature, it gave a median 0.8 of the measured value, and 0.65 to 1.1 for eight in ten. About a quarter of those were measured as diffusivities, which we multiplied by our own heat capacities. For 19 oxide and nitride films the median was 0.8 too, but that range was 0.5 to 1.6, and it predicted the changes between one laboratory's films no better than assuming none. In–Zn and In–Ga–Zn oxides read 0.45 to 0.75, and no oxide of Hf or Zr could be checked. Other temperatures are nearly unchecked, and the cold values can be much lower still, as Si₃N₄'s was at 100 K.", "at_300_k_w_per_m_k": 0.833, "along_x_y_and_z_at_300_k_w_per_m_k": [0.817, 0.837, 0.846], "by_temperature_w_per_m_k": {"100 K": 0.468, "150 K": 0.616, "200 K": 0.718, "250 K": 0.787, "300 K": 0.833, "400 K": 0.888, "500 K": 0.917, "600 K": 0.934}}, "dielectric_response": {"method": "Perturbation theory in r²SCAN+rVV10 by our DFT code, on a shifted 2×2×2 mesh, with the ions' part from the harmonic modes at Γ. One soft mode can dominate that part in a cell.", "known_error": "These weren't themselves checked against measurements. In 356 oxide cells both constants were a median 2% above those of a method in VASP, whose static constant erred by about 25% against measured oxides. That one was 1.6 to 1.8 times too high for five of nine films with much La or Zr, and only 0.4 to 0.6 of the four highest measured constants, those of Nb₂O₅, SrTa₂O₆, LaLuO₃ and a bismuth borate.", "electronic_dielectric_constant": 4.6, "static_dielectric_constant": 19.2, "mean_born_charges_e": {"In": 3.26, "O": -2.17, "Zn": 2.23}}, "notes_on_the_results": {"remarks": ["3 of the 6 melts showed Bragg peaks at first, and ended amorphous only when cooled again, faster."]}, "run_times": ["r²SCAN+rVV10 relaxation, perturbation theory with a field and Allen–Feldman sums in our DFT code (103 atoms): 725 s on 16 vCPUs (AMD EPYC)."]}